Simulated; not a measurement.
{"formula": "FeNbTe3", "space_group": "P2_1/m", "property": "phonon spectrum", "method": {"name": "harmonic phonons by finite displacements in r²SCAN+rVV10", "program": "The DFT code for the forces and phonopy 4.13 for the interpolation, with our own scripts for the force constants and sums", "known_error": "In our tests on crystals that r²SCAN makes magnetic metals, the highest optical frequency at Γ, without any longitudinal shift, was typically 4% from the measured one and at worst 19% (12 crystals), but it gave a stable ferromagnet (hcp Co) a large imaginary mode in two programs."}, "notes": ["The force constants are from frozen waves at 8 distinct wavevectors, on a superlattice that is at least 7 Å across. The softest waves were calculated again with more k-points.", "The band gap in r²SCAN+rVV10 is too small for Born charges, so the LO–TO splitting is left out near Γ, and the top of each band of modes may be too low. So may the highest frequency, and any gap between the bands may be too wide or not be real.", "The sums over the modes are given whether or not the crystal survives to each temperature, and leave out anharmonicity, thermal expansion and the spins' part.", "The k-points can move a metal's low modes far: in our tests a denser mesh raised one by half in one metal, and made a large imaginary one real in another.", "An instability that the Fermi surface causes between the calculated wavevectors could be missed, as could a weak one to a uniform strain.", "The Debye temperature is that of a Debye spectrum with the same mean frequency, and can lie far from the usual one, which rests on the sound waves.", "The dispersion's lines are in the reciprocal axes of the conventional cell, and run from Γ up to the wave that doubles the primitive cell. A point with * is interpolated, which is least sure for the lowest branches, and can make a real mode imaginary. On a superlattice under 10 Å across, a low mode with * can be off by half or more, as one was in our test of HfVGe. Without the LO–TO splitting, its longitudinal modes may be too low at ζ = 0, and any interpolated point is less sure.", "Wavevectors q are in the reciprocal axes of the conventional cell.", "The values leave out spin–orbit coupling.", "The remaining notes are on the crystal's structure and ground state.", "r²SCAN's large moments can open a gap in a chalcogenide or pnictide of Fe, Co or Ni that is really a metal, as FeSe is, though a real gap may also be over twice as wide.", "r²SCAN+rVV10 can choose the wrong magnetic order, or give one to a crystal that really has none."], "caution": "Some of these results are doubtful; see the notes after them.", "values": {"has_imaginary_modes": false, "highest_frequency_cm-1": 272, "optical_frequencies_at_gamma_cm-1": [53, 56, 58, 62, 68, 81, 95, 99, 104, 107, 107, 117, 129, 137, 143, 146, 151, 174, 179, 201, 206, 211, 220, 226, 232, 267, 271], "frequencies_at_zone_boundary_cm-1": {"q = (1/2, 0, 0)": [22, 23, 36, 55, 57, 62, 63, 66, 78, 93, 98, 105, 105, 108, 116, 129, 138, 143, 145, 146, 174, 180, 201, 206, 210, 222, 226, 230, 267, 272], "q = (0, 0, 1/2)": [24, 30, 32, 36, 54, 56, 72, 72, 76, 89, 98, 99, 104, 105, 123, 124, 135, 143, 148, 151, 180, 181, 201, 206, 208, 221, 226, 233, 267, 271], "q = (1/2, 0, 1/2)": [26, 32, 39, 43, 53, 57, 71, 76, 80, 90, 98, 100, 104, 106, 119, 123, 133, 141, 148, 149, 180, 180, 201, 206, 208, 222, 228, 231, 268, 271], "q = (1/2, 1/2, 0)": [63, 63, 75, 75, 86, 86, 93, 93, 101, 101, 110, 110, 123, 123, 133, 133, 140, 140, 169, 169, 183, 183, 196, 196, 208, 208, 229, 229, 248, 248], "q = (0, 1/2, 0)": [67, 67, 75, 75, 89, 89, 93, 93, 101, 101, 111, 111, 122, 122, 132, 132, 138, 138, 170, 170, 183, 183, 197, 197, 206, 206, 228, 228, 248, 248], "q = (1/2, 1/2, 1/2)": [68, 68, 73, 73, 82, 82, 93, 93, 101, 101, 115, 115, 122, 122, 133, 133, 139, 139, 172, 172, 183, 183, 192, 192, 210, 210, 228, 228, 248, 248], "q = (0, 1/2, 1/2)": [73, 73, 75, 75, 84, 84, 91, 91, 103, 103, 113, 113, 119, 119, 132, 132, 140, 140, 172, 172, 182, 182, 194, 194, 209, 209, 228, 228, 248, 248]}, "dispersion_cm-1": {"(ζ, 0, 0)": {"ζ = 0": [0, 0, 0, 53, 56, 58, 63, 68, 81, 95, 99, 104, 107, 107, 117, 129, 137, 143, 145, 151, 174, 179, 201, 206, 211, 220, 226, 232, 267, 271], "ζ = 1/4*": [16, 16, 25, 54, 57, 59, 62, 68, 80, 94, 98, 104, 105, 108, 116, 129, 137, 143, 145, 149, 174, 179, 201, 206, 211, 221, 226, 231, 267, 271], "ζ = 1/2": [22, 23, 36, 55, 57, 62, 63, 66, 78, 93, 98, 105, 105, 108, 116, 129, 138, 143, 145, 146, 174, 180, 201, 206, 210, 222, 226, 230, 267, 272]}, "(0, ζ, 0)": {"ζ = 0": [0, 0, 0, 53, 56, 58, 63, 68, 81, 95, 99, 104, 107, 107, 117, 129, 137, 143, 145, 151, 174, 179, 201, 206, 211, 220, 226, 232, 267, 271], "ζ = 1/4*": [42, 48, 64, 69, 69, 73, 88, 90, 95, 99, 102, 110, 110, 119, 123, 126, 131, 133, 166, 170, 176, 181, 201, 201, 208, 215, 217, 231, 257, 260], "ζ = 1/2": [67, 67, 75, 75, 89, 89, 93, 93, 101, 101, 111, 111, 122, 122, 132, 132, 138, 138, 170, 170, 183, 183, 197, 197, 206, 206, 228, 228, 248, 248]}, "(0, 0, ζ)": {"ζ = 0": [0, 0, 0, 53, 56, 58, 63, 68, 81, 95, 99, 104, 107, 107, 117, 129, 137, 143, 145, 151, 174, 179, 201, 206, 211, 220, 226, 232, 267, 271], "ζ = 1/4*": [13, 17, 31, 42, 48, 64, 68, 68, 79, 94, 98, 101, 104, 106, 119, 127, 136, 143, 147, 151, 176, 180, 201, 206, 210, 220, 226, 232, 267, 271], "ζ = 1/2": [24, 30, 32, 36, 54, 56, 72, 72, 76, 89, 98, 99, 104, 105, 123, 124, 135, 143, 148, 151, 180, 181, 201, 206, 208, 221, 226, 233, 267, 271]}}, "density_of_states": {"bin_width_cm-1": 20, "percent_of_modes": [0, 3, 6, 12, 12, 13, 14, 2, 8, 6, 11, 6, 4, 3]}, "mean_frequency_cm-1": 139, "mean_frequency_by_element_cm-1": {"Fe": 190, "Nb": 163, "Te": 114}, "debye_temperature_of_the_mean_frequency_K": 266, "widest_gap_cm-1": 15, "branch_groups": [{"branches": 28, "range_cm-1": [0, 233], "kinetic_energy_percent": {"Te": 62, "Nb": 21, "Fe": 16}}, {"branches": 2, "range_cm-1": [248, 272], "kinetic_energy_percent": {"Fe": 70, "Te": 25}}], "zero_point_energy_meV_per_atom": 25.8, "vibrational_free_energy_meV_per_atom": {"50 K": 25, "100 K": 20, "200 K": -4, "298 K": -39, "600 K": -189, "1000 K": -448}, "vibrational_entropy_J_per_K_mol_atoms": {"50 K": 5.4, "100 K": 14.9, "200 K": 29.2, "298 K": 38.5, "600 K": 55.6, "1000 K": 68.2}, "isochoric_heat_capacity_J_per_K_mol_atoms": {"50 K": 9.6, "100 K": 17.8, "200 K": 22.7, "298 K": 23.9, "600 K": 24.7, "1000 K": 24.8}, "isochoric_specific_heat_at_298_K_J_per_g_K": 0.225, "mean_on_site_force_constant_N_per_m": {"Fe": 132, "Nb": 163, "Te": 116}, "rms_displacement_along_one_axis_at_298_K_Å": {"Fe": 0.101, "Nb": 0.089, "Te": 0.097}, "rms_displacement_along_one_axis_at_0_K_Å": {"Fe": 0.045, "Nb": 0.038, "Te": 0.038}, "rms_displacement_by_axis_at_298_K_Å": {"Fe": {"a": 0.105, "b": 0.1, "c": 0.094}, "Nb": {"a": 0.094, "b": 0.083, "c": 0.085}, "Te": {"a": 0.101, "b": 0.093, "c": 0.099}}}, "structure": {"cell": {"a": 7.615, "b": 3.689, "c": 10.475, "beta": 114.43}, "sites": [["Fe", "2e", 0.0354, 0.25, 0.4036], ["Nb", "2e", 0.9625, 0.25, 0.8028], ["Te", "2e", 0.2291, 0.25, 0.6777], ["Te", "2e", 0.3239, 0.25, 0.3401], ["Te", "2e", 0.7813, 0.25, 0.9977]], "relaxed_in": "r²SCAN+rVV10", "starting_structure": "a calculated one, made by putting other elements into a structure from the Materials Project or the Crystallography Open Database and relaxing it with the learned potential PET-OMat"}, "ground_state": {"method": "r²SCAN+rVV10", "program": "dft", "energy_above_hull_meV_per_atom": 6, "magnetic_order": "antiferromagnetic"}, "notes_on_the_results": {"notes": ["With so small a gap the electrons are smeared by 0.15 eV, as a metal's are, which can put some of them across it.", "The zone's boundary is listed only where a wave doubles the cell. The softest mode there has 70% of its kinetic energy on Te, 18% on Nb and 12% on Fe, and moves the atoms mostly along c.", "The displacements are rough, since they rest on long waves that slide layers, chains or molecules past one another.", "It's calculated as a metal, without LO–TO splitting, so if the real crystal has a gap, the top of each band of modes may be too low.", "The forces are those of its calculated antiferromagnetic order at 0 K."]}, "run_times": {"this_property": ["r²SCAN+rVV10 single point, 104 runs (spin-polarised): from 46 s (10 atoms, 288 k-points) to 6.3 min (20 atoms, 320 k-points) on 16 vCPUs (AMD EPYC), summing to 4.8 h.", "phonopy, phonon spectrum and thermal properties from given force constants (10 atoms): 2 s on 4 vCPUs (AMD EPYC).", "phonopy, phonon density of states from given force constants (10 atoms): 1 s on 4 vCPUs (AMD EPYC).", "phonopy, phonon dispersion from given force constants (10 atoms): 2 s on 4 vCPUs (AMD EPYC).", "Together these used 77 vCPU-hours."]}}